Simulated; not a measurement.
{"formula": "CrSBr", "space_group": "Pmmn", "property": "electronic permittivity and Born charges", "method": {"name": "HSE06 perturbation theory, with the ions held, on the structure from r²SCAN+rVV10, in its magnetic order", "program": "dft", "known_error": "In our tests of HSE06 on 15 magnetic insulators, beside four in which it gave no value or didn't finish, the electronic permittivity was typically 6% from the measured one, and no crystal's mean error was much over 10%, except in two compounds of Eu, whose values were 20 and 51% too high, but no tested crystal was made of layers or chains."}, "notes": ["The indices and the reflectance, at normal incidence, hold well below the gap and above the vibrations, and the polarisability is by Clausius and Mossotti's relation. A single permittivity is a mean over directions, and the single index and the reflectance follow from the mean electronic permittivity. The principal indices are listed lowest first, and the birefringence is their spread.", "Tensors have x along a and y in the plane of a and b, and a Born tensor is that of the atom at its site's listed position, with a row for each direction of the field.", "The structure's stability wasn't tested in HSE06.", "The remaining notes are on the crystal's structure and ground state.", "Without a U, the gap in r²SCAN+rVV10 of a compound with moments on an open d shell can be several times too narrow.", "r²SCAN+rVV10 can choose the wrong magnetic order, or give one to a crystal that really has none."], "caution": "Some of these results are doubtful; see the notes after them.", "structure": {"origin_choice": 2, "cell": {"a": 3.527, "b": 4.744, "c": 7.961}, "sites": [["Cr", "2a", 0.25, 0.25, 0.1268], ["S", "2b", 0.25, 0.75, 0.0757], ["Br", "2b", 0.25, 0.75, 0.6498]], "relaxed_in": "r²SCAN+rVV10", "starting_structure": "a calculated one from the Materials Project"}, "values": {"electronic_permittivity": 6.4, "refractive_index": 2.53, "principal_refractive_indices": [2.114, 2.616, 2.811], "birefringence": 0.697, "reflectance_below_the_gap": 0.188, "electronic_polarisability_Å3_per_formula_unit": 10.2, "electronic_permittivity_tensor": [[6.84, 0, 0], [0, 7.9, 0], [0, 0, 4.47]], "born_charges_e": [{"site": "Cr", "mean": 2.64, "tensor": [[3.07, 0, 0], [0, 3.36, 0], [0, 0, 1.48]]}, {"site": "S", "mean": -1.68, "tensor": [[-1.3, 0, 0], [0, -3.28, 0], [0, 0, -0.47]]}, {"site": "Br", "mean": -0.95, "tensor": [[-1.77, 0, 0], [0, -0.08, 0], [0, 0, -1.01]]}]}, "ground_state": {"method": "r²SCAN+rVV10", "program": "dft", "energy_above_hull_meV_per_atom": 0, "magnetic_order": "ferromagnetic", "kind_of_order_is_decided_in_this_method": false}, "notes_on_the_results": {"notes": ["Light that passes straight through the layers has indices of 2.616 and 2.811, which differ by 0.195.", "Where the gap without exact exchange is narrow or closed, as it is here, HSE06's electronic permittivity can be far off.", "The remaining notes are on the crystal's structure and ground state.", "The magnetic order is undecided, since the lowest states are too close to rank with confidence.", "The gap depends on the order: in r²SCAN+rVV10 and on the same k-points, another state, with opposed spins and no net moment, has a gap that is 0.17 eV wider."]}, "run_times": {"this_property": ["HSE06 single point (6 atoms, 60 k-points, spin-polarised): 17 s on 16 vCPUs (AMD EPYC).", "HSE06 DFPT permittivity and Born charges with their ground state (6 atoms, 60 k-points, 864-point k-mesh for the field's response in a reduced basis, 1,344-point k-mesh for the sum of the electric susceptibility, 24-point k-mesh for the exact exchange in that response, spin-polarised): 23 min on 32 vCPUs (AMD EPYC).", "Together these used 12 vCPU-hours."]}}